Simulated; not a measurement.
{"formula": "SrNbO3", "space_group": "Cmcm", "property": "optical response and colour of a metal", "method": {"name": "r²SCAN", "program": "dft", "known_error": "In our tests on 21 metals, its reflectance near 633 nm missed the measured one by 4 percentage points in the median, but by 19 to 28 in copper, TiN and AuAl₂, and in an earlier test by 38 in VN."}, "notes": ["The spectrum is that of independent particles, without local fields or spin–orbit coupling. The free electrons' damping isn't calculated, but taken as 0.1 eV. The transitions between bands are smeared by 0.1 eV, and their lifetimes, which would smooth peaks and dips, are left out.", "A reflectance is a flat surface's at normal incidence, and the colour is that of its mirror reflection in daylight. They and ε are means over polarisations. The film is free-standing and has that mean ε, and the sunlight is AM1.5G. The sphere is far smaller than the wavelength, and a value for a range is a mean over photon energy. The dip is the lowest clear local minimum from 390 to 750 nm, and its place is only rough.", "Correlation, which makes the electrons of a narrow d band heavier, is left out, so the real plasma energies are probably lower.", "The lowest plasmon is taken as the first energy at which ε₁ rises through zero with an ε₂ under 2, or under 5 if that zero is sharp. The strongest peak of energy loss can lie far higher."], "values": {"unscreened_plasma_energy_of_free_electrons_eV": 3.64, "least_unscreened_plasma_energy_over_polarisations_eV": 0.81, "polarisation_of_plasmon_and_onset": "along c", "lowest_plasmon_eV": 2.48, "interband_onset_eV": 3.95, "width_of_clear_window_above_plasmon_eV": 1.47, "reflectance_percent": {"450 nm": 12, "550 nm": 35, "633 nm": 38, "650 nm": 38}, "permittivity_at_633_nm": {"ε1": 2.4, "ε2": 0.66}, "dip_in_reflectance": {"wavelength_nm": 440, "reflectance_percent": 12}, "interband_ε2": {"0.5 eV": 0.14, "0.75 eV": 0.69, "1 eV": 1.7, "1.25 eV": 1.3, "1.5 eV": 0.47, "2 eV": 0.61, "3 eV": 1.7, "5 eV": 4.1}, "colour_CIELAB": {"L*": 64, "a*": -3, "b*": 36, "C*": 36}, "sunlight_absorbed_by_an_opaque_piece_percent": 56, "daylight_through_a_10_nm_film_percent": 88, "width_of_hyperbolic_range_eV": 1.4, "absorption_of_a_small_sphere_in_water_um2_per_um3": {"400 to 700 nm": 19, "700 to 1350 nm": 15}, "mean_interband_ε2_from_800_to_2500_nm": 0.97}, "structure": {"cell": {"a": 3.959, "b": 16.748, "c": 4.104}, "sites": [["Sr", "4c", 0, 0.1702, 0.25], ["Nb", "4c", 0, 0.4368, 0.25], ["O", "4c", 0, 0.3155, 0.25], ["O", "4c", 0, 0.5679, 0.25], ["O", "4c", 0, 0.9328, 0.25]], "relaxed_in": "r²SCAN", "starting_structure": "a calculated one from the Alexandria database"}, "ground_state": {"method": "r²SCAN", "program": "dft", "energy_above_hull_meV_per_atom": 89, "magnetic_order": "none"}, "notes_on_the_results": {"notes": ["The free electrons' plasma energy is 3.64 eV (3.6 along a, 0.8 along b and 5.1 along c). The plasmon is given for light polarised along c, where the crystal conducts best. With the transitions between bands, the lowest plasmon lies at 2.48 eV, where that polarisation's ε₁ rises through zero and ε₂, with the free electrons' part, is 0.24. By axis, the lowest plasmons are: 1.55 eV along a, none under 8 eV (a zero at 0.27 eV is too damped) along b and 2.48 eV along c.", "Up to 8 eV, the mean ε₂ of the transitions between bands has local peaks of 2.3 at 0.9 eV, 2.8 at 3.4 eV and 4.1 at 5.0 eV. For light polarised along c, the ε₂ of the transitions between bands first reaches 1 at 3.95 eV. It stays under 1 from the plasmon up to 3.95 eV, which is a clear window of 1.47 eV.", "At 633 nm, by axis, ε is 2.3 + 0.47i along a, 7.6 + 1.1i along b and −2.8 + 0.43i along c. Depending on the polarisation, it reflects 5% along a, 22% along b and 87% along c, a contrast of 83 points by the unrounded values.", "Between 0.5 and 5 eV, a small sphere of it in water absorbs with its most prominent peak at 1.86 eV, where its cross-section for each volume is 137 μm² per μm³ and ε is −3.5 + 0.49i for the polarisation that absorbs most. The sphere's plasmon needs ε₁ near −3.5 and a small ε₂.", "From 1.02 eV to 2.42 eV the crystal is hyperbolic: ε₁ is negative for one polarisation and positive for another, and in both larger in size than ε₂. The loss matters least at 1.62 eV, where ε is 0.46 + 0.35i along a, 5.2 + 0.61i along b and −6.0 + 0.72i along c. Its lower end is set by the positive ε₁, and just beyond it ε is 4.3 + 4.6i along b. Its upper end is set by the negative ε₁, and just beyond it ε is −0.21 + 0.25i along c. The next widest such range is from 0.33 to 0.91 eV.", "The remaining notes are on the crystal's structure and ground state.", "Another structure of this formula, a measured one (COD 1521114) in space group Pnma, lies 89 meV per atom below the crystal."]}, "run_times": {"this_property": ["r²SCAN single point with independent-particle optics (10 atoms, 540 k-points, 270-point k-mesh for the optics, 107 bands, k·p interpolation between the k-points): 1.9 min on 4 vCPUs (Intel Xeon)."]}}